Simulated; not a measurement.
{"formula": "TiRhAuZn", "space_group": "P4mm", "property": "relaxed structure and formation energy", "method": {"name": "r²SCAN", "program": "dft", "known_error": "On alloys and other crystals with few anions or none in our tests, it missed measured formation enthalpies by 0.05 eV per atom and volumes by 1.5% on average. Its competing phases and elements may have used any of our builds. Put on one zero, their energies agreed within 0.13 meV per atom in nine of ten, but about one magnetic run in fifty ended in another state."}, "notes": ["The values with spin–orbit coupling rest on a further run, with no atom moved. All the others leave it out.", "The hull is built from a list of measured and predicted phases of these elements, in the same method. Most of those were relaxed by a learned potential and then loosely by DFT, which in a few left the potential's cell as it was.", "In our tests the cohesive energies of 22 transition metals missed by 0.4 eV per atom on average, and a compound carries its elements' errors in proportion.", "The states at the Fermi level are averaged over about 0.1 eV.", "The formation energy is relative to ω-Ti (lower in r²SCAN than its usual form), fcc Rh, fcc Au and hcp Zn.", "Our list of phases has no other structure of this formula, so none was compared."], "structure": {"cell": {"a": 2.96, "c": 6.924}, "sites": [["Ti", "1a", 0, 0, 0], ["Rh", "1b", 0.5, 0.5, 0.2242], ["Au", "1b", 0.5, 0.5, 0.7155], ["Zn", "1a", 0, 0, 0.4577]], "relaxed_in": "r²SCAN", "before_relaxation": {"source": "a calculated one from the Alexandria database", "space_group": "P4mm", "cell": {"a": 2.962, "c": 7.118}, "sites": [["Ti", "1a", 0, 0, 0], ["Rh", "1b", 0.5, 0.5, 0.2225], ["Au", "1b", 0.5, 0.5, 0.7189], ["Zn", "1a", 0, 0, 0.4571]]}}, "values": {"formation_energy_eV_per_atom": -0.54, "energy_above_hull_meV_per_atom": 85, "cohesive_energy_eV_per_atom": 4.3, "band_gap_eV": 0.0, "states_at_fermi_level_per_eV_per_atom": 0.59, "unenhanced_sommerfeld_coefficient_mJ_per_K2_per_mol_of_atoms": 1.38, "density_g_per_cm3": 11.31, "volume_Å3_per_atom": 15.17, "magnetic_order": "none", "formation_energy_with_spin_orbit_eV_per_atom": -0.55, "band_gap_with_spin_orbit_eV": 0.0, "states_at_fermi_level_with_spin_orbit_per_eV_per_atom": 0.6, "dimensions_of_bonding": 3, "is_polar": true, "nearest_neighbours_Å": {"Ti–Rh": 2.61, "Rh–Zn": 2.65, "Au–Zn": 2.75}, "neighbours": {"Ti": "4 Rh at 2.61 Å, 4 Au at 2.87 Å and 4 Ti at 2.96 Å", "Rh": "4 Ti at 2.61 Å, 4 Zn at 2.65 Å and 4 Rh at 2.96 Å", "Au": "4 Zn at 2.75 Å, 4 Ti at 2.87 Å and 4 Au at 2.96 Å", "Zn": "4 Rh at 2.65 Å, 4 Au at 2.75 Å and 4 Zn at 2.96 Å"}, "shortest_distances_of_other_pairs_Å": {"Ti–Zn": 3.17, "Rh–Au": 3.4}, "lowest_mixture_of_other_formulas": [{"formula": "TiRh2Zn", "space_group": "Fm-3m", "share_of_atoms": 0.5, "formation_energy_eV_per_atom": -0.856, "structure_is_from": "the Materials Project"}, {"formula": "TiAu2", "space_group": "Cmcm", "share_of_atoms": 0.281, "formation_energy_eV_per_atom": -0.489, "structure_is_from": "our own calculations"}, {"formula": "AuZn3", "space_group": "Pm-3n", "share_of_atoms": 0.125, "formation_energy_eV_per_atom": -0.18, "structure_is_from": "the Materials Project"}, {"formula": "TiAuZn", "space_group": "P6_3/mmc", "share_of_atoms": 0.094, "formation_energy_eV_per_atom": -0.401, "structure_is_by_analogy": true}], "energy_above_that_mixture_meV_per_atom": 85}, "notes_on_the_results": {"notes": ["DFT reaches this structure both by itself and after a learned potential has taken the relaxation's first steps. No distortion of lower symmetry was looked for, except any that an order of spins or orbitals brings, so the crystal may be unstable against one.", "No lower state came from starting with parallel or opposed spins."]}, "run_times": {"relaxation_and_ground_state": ["The learned potential PET-MAD, first guess at the structure, which DFT may not use (4 atoms): 14 s on 4 vCPUs (AMD EPYC).", "r²SCAN single point, 18 runs: from 9 s (4 atoms, 576 k-points, light settings) to 42 s (8 atoms, 288 k-points, spin-polarised, light settings) on 4 vCPUs (Intel Xeon), summing to 5.8 min.", "r²SCAN relaxation, 3 runs (4 atoms): from 18 s (256 k-points, spin-polarised, 5 steps) to 24 s (600 k-points, spin-polarised, 4 steps) on 4 vCPUs (Intel Xeon), summing to 66 s.", "r²SCAN relaxation, 3 runs (4 atoms, 3,388 k-points): from 15 s (4 steps) to 44 s (spin-polarised, 7 steps) on 16 vCPUs (AMD EPYC), summing to 1.7 min.", "r²SCAN single point with band energies (4 atoms, 726 k-points, bands at 325 k-points): 17 s on 4 vCPUs (Intel Xeon).", "r²SCAN single point with density of states (4 atoms, 2,250 k-points): 24 s on 4 vCPUs (Intel Xeon).", "r²SCAN+SOC single point with density of states (4 atoms, 2,250 k-points): 17 s on 16 vCPUs (AMD EPYC).", "Together these used 63 vCPU-minutes."]}}